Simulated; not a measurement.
{"formula": "Hf3N4", "space_group": "I-43d", "property": "relaxed structure and ground state", "method": {"name": "revPBE+D3", "program": "dft", "in_general": "The crystal is relaxed with density functional theory in a plane-wave PAW code, using revPBE+D3, with spin. That is revPBE, a GGA functional, with the D3(BJ) correction for dispersion forces. DFT starts from a learned potential's guess (PET-MAD or PET-OMat) where that lies near the starting structure, and from the starting structure too where the guess goes far. A few collinear magnetic orders are tried wherever a moment survives, and the relaxation keeps the starting symmetry unless such an order lowers it. All this is at 0 K, for perfectly ordered crystals, without zero-point energy, spin–orbit coupling or a Hubbard U."}, "values": {"volume_Å3_per_atom": 10.58, "density_g_per_cm3": 13.26, "formation_energy_eV_per_atom": -1.648, "band_gap_eV": 1.11, "least_direct_gap_eV": 1.11, "magnetic_order": "none"}, "structure": {"cell": {"a": 6.667}, "sites": [["Hf", "12a", 0.375, 0, 0.25], ["N", "16c", 0.0691, 0.0691, 0.0691]], "relaxed_in": "revPBE+D3", "starting_structure": "a measured one from the Crystallography Open Database", "before_relaxation": {"space_group": "I-43d", "cell": {"a": 6.701}, "sites": [["Hf", "12a", 0.375, 0, 0.25], ["N", "16c", 0.063, 0.063, 0.063]]}}, "measured": ["Measured at an unlisted temperature: a = 6.701 Å (Zerr et al., Nature Materials, 2003; COD 1533300). That crystal was made under high pressure. The relaxed volume is 1.5% smaller. In the measured cell, the relaxed fractional coordinates put every atom within 0.08 Å of its measured place."], "notes_on_the_results": {"notes": ["Relaxed Hf₃N₄: space group I-43d, 14 atoms in the primitive cell, 10.58 Å³ per atom, 13.26 g/cm³", "Neighbours: Hf has 8 N (4 at 2.21 and 4 at 2.41 Å) and 12 Hf (8 at 3.12 and 4 at 3.73 Å). N has 6 Hf (3 at 2.21 and 3 at 2.41 Å).", "Formation energy: −1.648 eV per atom, from hcp Hf (space group P6_3/mmc) and N₂ molecules.", "Magnetism: no moments survive from a start with parallel spins.", "Band gap (revPBE+D3): 1.11 eV, direct, at Γ."]}, "run_times": {"this_calculation": ["revPBE+D3 single point, 2 runs (14 atoms): 6 s (4×4×4 k-mesh, spin-polarised) and 10 s (7×7×7 k-mesh) on 4 vCPUs (Intel Xeon).", "revPBE+D3 relaxation (14 atoms, 4×4×4 k-mesh, 7 steps): 8 s on 4 vCPUs (Intel Xeon).", "revPBE+D3 single point with band energies, 2 runs (14 atoms, 4×4×4 k-mesh): 5 s (bands at 2 k-points) and 11 s (bands at 32 k-points) on 4 vCPUs.", "s-dftd3, D3 dispersion energies at several volumes (14 atoms): 1 s on 4 vCPUs (AMD EPYC).", "Together these used 2.7 vCPU-minutes."]}}